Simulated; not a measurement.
{"step": "CH3C(CH2)(CH3)N* → CH3C(CH2)CH3* + N*", "face": "Mo₅Si₃(110)", "about": "Part of a network of reactions for the thermal atomic layer deposition of Mo5Si3 on itself. The slab was cut from the crystal at rev-vdW-DF2's lattice (a = 9.661, c = 4.905 Å), and is 6.8 Å thick, with its lowest 39% of atoms held and Si outermost. In rev-vdW-DF2 it had the lowest surface energy of 18 endings of 3 low-index faces that aren't polar, each in its smallest cell, at chemical potentials midway between those of the film's equilibria with its two neighbouring solids. In rev-vdW-DF2's tests of this slab with Cl, CO and an adatom, a finer k-mesh than the energies' moved an energy of adsorption by up to 0.01 eV (0.7%), a wider cell (where the site was the same) by 0.010 eV (0.5%), and more held layers by 0.11 eV (5.8%), where the percentages are of those energies' mean size.", "method": "Plane-wave PAW DFT in our DFT code. rev-vdW-DF2 made the structures and vibrations, from starts that learned potentials proposed, and r²SCAN+rVV10, optB88-vdW and RPBE are single points on those structures. optB88-vdW is close kin to rev-vdW-DF2, so their agreement shows little, and RPBE has no dispersion, so it binds large fragments too weakly. A star marks what is adsorbed. Each fragment is alone in its cell on a clean face, where a film that grows is crowded and rough. Energies are electronic, with no zero-point energy unless they say so. The slab is Mo30Si24, with its lowest 21 atoms held, in a cell of 1.01 nm² by 25 Å, with a dipole correction. Its k-mesh is 2×2 shifted for structures and 3×3 for energies, which are extrapolated from a Gaussian smearing of 0.2 eV. Each energy had a search for lower electronic states. rev-vdW-DF2's also tested for a magnet, and the other methods have spin only where it found one. Wavenumbers are with the slab held still, so by the reduced mass the stretch of a bond to one of its atoms is too low, by up to about half where that atom is much the lighter. Reactants and products are each at their lowest found, and apart, from runs that aren't among those timed here. Atoms count as bonded within 1.22 times the sum of their covalent radii plus 0.1 Å, and hollows of different stacking aren't told apart.", "search": "The learned potential PET-MAD began 18 scans and 40 guesses with the bonds half made, and refined the lowest, which it also tried at 24 other places. Another learned potential climbed from 32 copies of the lowest tops. DFT tried 2 of the lowest paths, and a lower one may exist. Moves between sites and conformers are taken to be faster than the step. One calculator jumped between all these structures, which is the likely cause of any warning on its trajectory's energy.", "known_errors": ["Against 15 barriers of small molecules on Ru, Rh, Ir and NiAl, derived from measurements (three are those of functionals that match molecular beams, one of them RPBE), the mean absolute error was 0.41 eV (46% of the mean size) in rev-vdW-DF2, 0.50 (55%) in r²SCAN+rVV10, 0.35 (39%) in optB88-vdW and 0.16 (18%) in RPBE. On average rev-vdW-DF2 put the 7 from the gas 0.56 eV (77%) too low, the 5 splittings on the surface 0.29 eV (31%) too low and the 3 recombinations 0.28 eV (22%) too high. In rev-vdW-DF2, 29 differences between them of over 0.2 eV (0.87 on average) were 58% off, and 86% had the right sign. So rev-vdW-DF2 missed our pass mark (0.2 eV and 25%, with differences under 50% off and 85% right in sign). RPBE met it. Trends between faces are barely tested. No measured case had a halogen, a precursor or a large ligand, or was on Mo or a silicide.", "A random 162 steps were searched again on PET-MAD alone, about three times as hard and from another seed. In rev-vdW-DF2 its top was over 0.1 eV lower (about 14% of a typical barrier) in 24, and that much higher in 11. Only 10 of the lower ones were converged saddles that lead to the products, and those were at most 0.5 eV lower.", "As a test of the program alone, VASP made r²SCAN+rVV10 single points on the same structures for 1099 steps of smaller fragments without spin. Its barriers differed from our DFT code's by a mean 0.004 eV (0.6% of their mean size), and by at most 0.03."], "outcome": "The top is a saddle that was converged on DFT's forces, with a negative curvature along its mode. DFT relaxations from its two sides gave the structures before and after it. Those could stop at 0.05 eV/Å, so either may be a shelf and no true minimum.", "top_above_the_reactants_eV": {"rev-vdW-DF2": 1.01, "r²SCAN+rVV10": 1.05, "optB88-vdW": 0.96, "RPBE": 0.77, "range": "0.28 eV, 30% of their mean size (0.09 eV without RPBE)"}, "reaction_energy_eV": {"rev-vdW-DF2": -0.22, "r²SCAN+rVV10": -0.3, "optB88-vdW": -0.25, "RPBE": -0.5, "range": "0.28 eV, 88% of their mean size (0.08 eV without RPBE)", "signs": "agree"}, "rates": {"about": "By transition-state theory, at kT/h over the highest in free energy of the top and the two sides, with no tunnelling, diffusion or count of equivalent paths. Where two fragments meet, a constant is per site, and is to be multiplied by both coverages. The adsorbate's atoms vibrate harmonically on a rigid slab, with imaginary modes and those under 50 cm⁻¹ raised to that, which understates the entropy of what is loosely bound.", "°C": [200, 300, 400], "forward": {"rev-vdW-DF2_zero_point_change_to_the_top_eV": -0.08, "rev-vdW-DF2_prefactor_over_the_top_at_300_°C_per_s": "4.6e+13", "log10_rate_constant_per_s": {"rev-vdW-DF2": [3.7, 5.5, 6.8], "r²SCAN+rVV10": [3.2, 5.1, 6.5], "optB88-vdW": [4.3, 6.0, 7.2], "RPBE": [6.2, 7.6, 8.6], "range": [3.0, 2.5, 2.1], "range_without_RPBE": [1.1, 0.9, 0.7]}}, "backward": {"rev-vdW-DF2_zero_point_change_to_the_top_eV": -0.04, "rev-vdW-DF2_prefactor_over_the_top_at_300_°C_per_s": "1.1e+13", "log10_rate_constant_per_s": {"rev-vdW-DF2": [0.3, 2.6, 4.2], "r²SCAN+rVV10": [-0.9, 1.6, 3.3], "optB88-vdW": [0.6, 2.8, 4.4], "RPBE": [-0.1, 2.2, 3.9], "range": [1.5, 1.2, 1.1], "range_without_RPBE": [1.5, 1.2, 1.1]}}}, "in_rev-vdW-DF2": {"apart": {"CH3C(CH2)(CH3)N*": "C to 1 Si; N to 2 Mo and 1 Si", "CH3C(CH2)CH3*": "C to 1 Si (×2)", "N*": "N to 2 Mo and 1 Si"}, "along_the_path": {"before": {"eV_against_the_top_on_the_structures_mesh": -1.02, "parting_C4–N13_Å": 1.51, "bonded": "C to 1 Si; N to 2 Mo and 1 Si"}, "top": {"eV_against_the_top_on_the_structures_mesh": 0.0, "parting_C4–N13_Å": 2.49, "bonded": "C to 1 Si; N to 2 Mo and 1 Si"}, "after": {"eV_against_the_top_on_the_structures_mesh": -0.29, "parting_C4–N13_Å": 3.87, "bonded": "N to 2 Mo and 1 Si"}}, "at_the_top": {"bonds_to_the_slab_Å": {"C1–Si(s)": [2.12], "N13–Si(s)": [1.81], "N13–Mo(s)": [2.03, 2.05]}, "own_bonds_Å": {"C1–C4": 1.43, "C4–C5": 1.49, "C4–C9": 1.49}, "bader_charge_e": -1.62, "bader_charges_e": {"C1": -0.39, "C4": 0.05, "C5": 0.03, "C9": 0.03, "N13": -1.51}, "work_function_eV": {"clean": 4.92, "with_it": 4.04}, "d_band_centre_of_the_bonded_atoms_when_clean_eV": -0.32, "largest_move_of_a_slab_atom_Å": 0.15, "wavenumbers_cm-1": "139i 64 108 128 179 185 219 235 393 396 418 491 506 540 747 786 886 927 967 993 1031 1042 1281 1285 1338 1349 1399 1405 1415 1430 1441 2884 2891 2940 2957 2966 3019 3022 3034", "structure_Å": "C1 0.00 0.00 2.12; H2 1.02 -0.10 2.53; H3 -0.46 0.96 2.40; C4 -0.84 -1.13 2.36; C5 -2.28 -0.93 2.68; H6 -2.89 -1.82 2.49; H7 -2.71 -0.07 2.13; H8 -2.37 -0.69 3.76; C9 -0.21 -2.43 2.72; H10 -0.91 -3.28 2.63; H11 0.14 -2.38 3.77; H12 0.68 -2.63 2.11; N13 -1.45 -2.14 0.17; Si(s) 0.55 0.39 0.11; Si(s) -2.62 -1.17 -0.82; Mo(s) 0.16 -1.90 -1.03; Mo(s) -1.74 -3.88 -0.89"}}, "run_times": ["a search for a fragment's poses with the learned potential PET-MAD (67 atoms): 887 s on 16 vCPUs (Intel Xeon).", "a search for a step's saddles with the learned potential PET-MAD (67 atoms): 1,310 s on 16 vCPUs (Intel Xeon).", "rev-vdW-DF2 search for a saddle and its ends in our DFT code, with the learned potential PET-MAD choosing the steps, 2 runs (67 atoms): 369 to 675 s each on 16 vCPUs (AMD EPYC, Intel Xeon).", "rev-vdW-DF2 relaxation of a slab in our DFT code (54 atoms): 20 s on 16 vCPUs (AMD EPYC).", "rev-vdW-DF2 single point on a slab in our DFT code, with a search for lower electronic states, 3 runs (54 to 67 atoms): 17 to 278 s each on 16 vCPUs (AMD EPYC, Intel Xeon).", "r²SCAN+rVV10 single point on a slab in our DFT code, with a search for lower electronic states, 2 runs (54 to 67 atoms): 51 to 89 s each on 16 vCPUs (AMD EPYC).", "optB88-vdW single point on a slab in our DFT code, with a search for lower electronic states, 2 runs (54 to 67 atoms): 34 to 41 s each on 16 vCPUs (AMD EPYC, Intel Xeon).", "RPBE single point on a slab in our DFT code, with a search for lower electronic states, 2 runs (54 to 67 atoms): 31 to 41 s each on 16 vCPUs (AMD EPYC, Intel Xeon).", "searches for saddles and their ends with a learned potential, and not DFT (67 atoms): 24 s on one shared H100.", "rev-vdW-DF2 force constants of an adsorbate by finite differences in our DFT code, 3 runs (67 atoms): 304 to 981 s each on 16 vCPUs (AMD EPYC, Intel Xeon)."]}